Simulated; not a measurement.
{"property": "adsorption energy", "adsorbate": "RuCp2", "adsorbate_name": "bis(cyclopentadienyl)ruthenium", "adsorbate_formula": "C10H10Ru", "surface": "bare NiSi(010), in the setting Pnma, whose b is the shortest axis", "series": ["Adsorption of compounds of Ru on bare NiSi(010), in the setting Pnma, whose b is the shortest axis, changing the ligands", "Adsorption of the compounds MCp2 on bare NiSi(010), in the setting Pnma, whose b is the shortest axis, changing the central atom M", "Adsorption of RuCp2 on bare silicides and aluminides, changing the compound"], "definition": "The energy of the slab with one adsorbate, less those of the relaxed clean slab and the free adsorbate, so that a negative one means binding. It has no zero-point, thermal or spin–orbit term.", "method": "Plane-wave PAW DFT, with a dipole correction and Gaussian smearing of 0.2 eV, extrapolated to none. r²SCAN+rVV10 relaxed the slabs at a cutoff of 570 eV with a shifted 2×2 mesh, and their energies are single points with a shifted 3×3 mesh. rev-vdW-DF2 and vdW-DF2 each relaxed the lowest structure and its references again, with no search of its own (so a looser form may be lower in it) and with the slab scaled to its own lattice, at 510 eV (570 for vdW-DF2). The free adsorbate is in a box, at Γ with 0.01 eV of smearing, relaxed from a conformer that the learned potential OrbMol chose. The DFT code's cutoffs are the middle of a smooth edge, and its single points have its search for lower electronic states. The slab's runs have no spin, and that with the adsorbate was tested for a magnetic state.", "slab": "The slab was cut from the bulk crystal, with 5 atomic layers. The lowest 2 are held at the bulk's places. Its cell has 40 Ni and 40 Si, and one adsorbate on one side, which is 0.89 per nm².", "search": "The learned potential PET-MAD with D3 and another learned potential proposed poses from 240 starts and 48 further moves. DFT took a few steps in 15 trials, and went on to relax 4. The search was for the whole molecule, and didn't look for its reactions, whose products may lie much lower. A further search with PET-MAD, from 80 more starts, let the molecule's ligands slip on its metal, and DFT's trials include its best whole poses. Starts were put in contact, so a barrier may lie between the gas and a structure here.", "known_errors": "This sort of face wasn't checked against measurements. On others r²SCAN+rVV10 mostly bound small adsorbates too strongly, with mean errors of 23% for atoms, radicals and CO on bare metals, 31% for other molecules there and 41% on bare conducting compounds. Against the RPA on its own structures, on Cu, Ru, Mo and TiN, r²SCAN+rVV10 bound molecules more strongly by 0.42 eV on average (44%, in 38 cases), and atoms and radicals by 0.45 eV (12%, in 17). rev-vdW-DF2 did so by 21% and 13%. In 70 random cases, two searches that were at least as thorough as this one differed by over 0.05 eV in five (by up to 1.2 eV, or about 50%), and in a sixth only one of them found a minimum with the molecule whole. So a lower structure is missed in a few per cent or more. In 25 cases, 1.3 to 2 times the area moved the energy by 0.02 eV on average (1%), and 0.19 at most. On ten metallic faces two more held layers moved CO's and O's energies by 0.06 eV on average (2%), and by 0.13 at most.", "notes": ["A ligand has slipped or loosened, so that 6 of the molecule's 10 Ru–C bonds are still near a normal length.", "This five-layer slab takes a (1×2) distortion of up to 0.5 Å, which is calculated and not a measured one, and an adsorbate can change it.", "The energies here count from a higher, metastable form."], "doubts": ["Some of these results are doubtful; see the notes after them."], "adsorption_energy_eV": {"r²SCAN+rVV10": -2.29, "rev-vdW-DF2": -1.95, "vdW-DF2": -1.07}, "agreement": "The 3 functionals agree on the sign. They span 1.22 eV, or 53% of r²SCAN+rVV10's value.", "in_r²SCAN+rVV10": {"geometry": {"about": "A bond here is a distance within 0.4 Å of the sum of two covalent radii, or 0.3 Å with H.", "binding": "Its Ru is bonded to 1 Ni and 2 Si of the surface; 1 of its C is bonded to 1 Si of the surface; 2 of its C are each bonded to 1 Ni of the surface. Within the adsorbate 4 Ru–C bonds opened and 1 Ru–H bond formed.", "bonds_to_the_surface": {"adsorbate Ru (which had bonds to 10 C) to surface Si": {"ang": [2.34, 2.42], "bond_index_ICOBI": [0.71, 0.66]}, "adsorbate C (which had bonds to 2 C, 1 H and 1 Ru) to surface Si": {"ang": [1.99], "bond_index_ICOBI": [0.63]}, "adsorbate Ru (which had bonds to 10 C) to surface Ni": {"ang": [2.95], "bond_index_ICOBI": [0.12]}, "adsorbate C (which had bonds to 2 C, 1 H and 1 Ru) to surface Ni": {"ang": [2.31, 2.36], "bond_index_ICOBI": [0.11, 0.14]}}, "height_of_its_lowest_Ru_over_the_outermost_Ni_and_Si_ang": 1.64, "its_most_changed_bonds_free_and_adsorbed_ang": {"Ru–C": [[2.177, 4.424], [2.177, 4.418], [2.178, 3.332], [2.177, 3.318]], "C–C": [[1.429, 1.504], [1.429, 1.367], [1.429, 1.459], [1.429, 1.403]], "C–H": [[1.079, 1.145], [1.079, 1.089], [1.079, 1.083], [1.079, 1.081]]}, "largest_move_in_the_slab_but_for_H_ang": {"Si": 0.22}, "shortest_distance_to_its_periodic_images_ang": 3.33}, "parts_of_the_energy_eV": {"straining_the_slab": 0.27, "straining_the_adsorbate": 5.57, "between_its_periodic_images_without_the_slab": -0.06, "joining_the_two_in_those_shapes": -8.07}, "rVV10's_term_within_the_whole_eV": -0.88, "bader_charges_e": {"net_on_the_adsorbate's_atoms": -0.76, "at_its_closest_bonds_before_and_after": {"surface Si": [0.27, 0.38], "adsorbate Ru (which had bonds to 10 C)": [0.67, 0.08], "adsorbate C (which had bonds to 2 C, 1 H and 1 Ru)": [-0.11, -0.54], "surface Ni": [-0.43, -0.39]}}, "dipole_of_the_free_adsorbate_debye": 0.0, "work_function_clean_and_covered_eV": [4.81, 3.73], "d_band_centre_of_the_clean_site_from_the_fermi_level_eV": {"Ni": -2.37}, "other_relaxed_structures": [{"binding": "No atom of it is within bonding distance of the surface, and it has no ordinary hydrogen bond.", "energy_from_the_same_zero_eV": -0.81}, {"binding": "2 of its C are each bonded to 1 Si of the surface; its Ru is bonded to 1 Si of the surface. It has rearranged. Within the adsorbate 1 Ru–C and 1 C–H bonds opened and 1 Ru–H bond formed.", "energy_from_the_same_zero_eV": -1.81}], "structure": {"about": "In Å, from the slab's nearest atom, with z along the outward normal.", "cell_ang": [[10.179, 0.0, 0.0], [0.0, 11.095, 0.0], [0.0, 0.0, 28.0]], "adsorbate": ["Ru -3.67 1.51 1.58", "C -0.67 -1.39 3.06", "C 0.16 -0.34 2.79", "C -0.48 0.57 1.85", "C -1.88 0.04 1.72", "C -1.92 -1.20 2.38", "H -0.42 -2.27 3.65", "H 1.18 -0.23 3.13", "H -0.32 1.64 1.94", "H -2.59 0.23 0.84", "H -2.80 -1.82 2.49", "C -3.38 1.64 3.79", "C -4.65 1.02 3.53", "C -5.44 1.97 2.82", "C -4.68 3.17 2.67", "C -3.41 2.97 3.30", "H -2.54 1.17 4.28", "H -4.94 0.02 3.81", "H -6.46 1.82 2.48", "H -5.05 4.10 2.26", "H -2.61 3.69 3.35"], "nearest_atoms_of_the_slab": ["Si 0.00 0.00 0.00", "Ni -1.68 -1.55 0.06", "Si -2.43 2.69 -0.01", "Ni -4.21 4.07 -0.01", "Si -4.96 0.03 0.16", "Si -3.14 -0.65 -1.51", "Ni -1.50 1.01 -1.56", "Si -7.61 2.65 -0.04", "Ni -4.05 1.59 -1.35", "Ni -6.71 4.83 -0.15", "Ni -4.18 -2.25 -0.17", "Si -4.92 6.31 -0.09", "Si -2.41 -3.77 -0.10", "Ni 0.88 4.08 -0.07", "Ni 0.93 -2.19 -0.19", "Ni 1.01 1.60 -1.46", "Si -0.60 3.22 -1.52", "Ni -1.60 4.86 -0.17", "Si -5.69 3.22 -1.49"]}}, "as_the_other_functionals_relaxed_it": {"rev-vdW-DF2": {"lattice_longer_by_percent": 0.9, "binding": "Its Ru is bonded to 1 Ni and 2 Si of the surface; 1 of its C is bonded to 1 Si of the surface; 2 of its C are each bonded to 1 Ni of the surface. Within the adsorbate 4 Ru–C bonds opened and 1 Ru–H bond formed. Within the slab 1 Ni–Si bond formed.", "bond_from_its_Ru_to_Si_ang": 2.35, "clean_slab's_largest_move_from_r²SCAN+rVV10's_scaled_one_ang": 0.5}, "vdW-DF2": {"lattice_longer_by_percent": 4.0, "binding": "Its Ru is bonded to 1 Ni and 2 Si of the surface; 1 of its C is bonded to 1 Si of the surface. Within the adsorbate 4 Ru–C bonds opened and 1 Ru–H bond formed.", "bond_from_its_Ru_to_Si_ang": 2.39, "clean_slab's_largest_move_from_r²SCAN+rVV10's_scaled_one_ang": 0.5}}, "orbital_levels_from_the_vacuum_eV": {"about": "An empty level within 1.2 eV of the vacuum is left out.", "r²SCAN+rVV10": {"free_adsorbate": {"highest_filled": -4.82}}}, "notes_on_the_results": {"doubts": ["In rev-vdW-DF2 an atom of the slab far from the adsorbate moved by 0.3 Å, so that value may depend on the size of the cell, and compare two forms of the slab.", "It counts as whole, but has 4 Ru–C bonds stretched by over 18%, and so has gone part of the way to a reaction."]}, "runs_below": "They are those on the slab with its adsorbate, and any that ran out of memory. The references' had like inputs, and are left out with their warnings. The first steps were stopped after six on purpose, which the DFT code can call a failure.", "run_times": ["relaxations with a learned potential, and not DFT (101 atoms): 42 s on one shared H100.", "search for poses with the learned potential PET-MAD-S 1.6.0 and D3, 2 runs (101 atoms): 1,368 to 1,836 s each on 16 vCPUs (AMD EPYC).", "r²SCAN+rVV10 first steps from several poses in the DFT code, 5 runs (101 atoms): 208 to 3,189 s each on 8 vCPUs (AMD EPYC, Intel Xeon).", "r²SCAN+rVV10 relaxation, 5 runs (101 atoms): 360 to 1,107 s each on 8 vCPUs (AMD EPYC, Intel Xeon).", "r²SCAN+rVV10 single point (101 atoms): 800 s on 16 vCPUs (AMD EPYC).", "r²SCAN+rVV10 single point, 2 runs (101 atoms): 481 to 560 s each on 8 vCPUs (AMD EPYC, Intel Xeon).", "rev-vdW-DF2 relaxation (101 atoms): 595 s on 8 vCPUs (AMD EPYC).", "rev-vdW-DF2 single point (101 atoms): 172 s on 8 vCPUs (AMD EPYC).", "vdW-DF2 relaxation (101 atoms): 2,394 s on 8 vCPUs (Intel Xeon).", "vdW-DF2 single point (101 atoms): 428 s on 8 vCPUs (Intel Xeon)."]}